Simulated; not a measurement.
{"formula": "Sc6Ir5Cu", "space_group": "Cmmm", "property": "relaxed structure and formation energy", "method": {"name": "r²SCAN", "program": "our DFT code", "known_error": "On alloys and other crystals with few anions or none in our tests, it missed measured formation enthalpies by 0.05 eV per atom and volumes by 1.5% on average. Its competing phases and elements may have used any of our builds. Put on one zero, their energies agreed within 0.13 meV per atom in nine of ten, but about one magnetic run in fifty ended in another state."}, "notes": ["A learned potential took the relaxation's first steps, and DFT finished it. No distortion of lower symmetry was looked for, except any that an order of spins or orbitals brings, so the crystal may be unstable against one.", "The values with spin–orbit coupling rest on a further run, with no atom moved. All the others leave it out. In our tests on six compounds, our DFT code and VASP differed by 0.01 eV per atom on average in the coupling's effect on the formation energy.", "The hull is built from a list of measured and predicted phases of these elements, in the same method. Most of those were relaxed by a learned potential and then loosely by DFT, which in a few left the potential's cell as it was.", "In our tests the cohesive energies of 22 transition metals missed by 0.4 eV per atom on average, and a compound carries its elements' errors in proportion.", "The states at the Fermi level are averaged over about 0.1 eV.", "A label such as Sc1 counts that element's sites, in the structure's order.", "The formation energy is relative to hcp Sc (ferromagnetic in r²SCAN, unlike the real metal; the moments lower that metal by about 40 meV per Sc atom), fcc Ir and fcc Cu."], "values": {"formation_energy_eV_per_atom": -0.991, "energy_above_hull_meV_per_atom": 4, "cohesive_energy_eV_per_atom": 6.3, "band_gap_eV": 0.0, "states_at_fermi_level_per_eV_per_atom": 0.41, "unenhanced_sommerfeld_coefficient_mJ_per_K2_per_mol_of_atoms": 0.97, "density_g_per_cm3": 10.78, "volume_Å3_per_atom": 16.61, "magnetic_order": "none", "formation_energy_with_spin_orbit_eV_per_atom": -0.976, "band_gap_with_spin_orbit_eV": 0.0, "states_at_fermi_level_with_spin_orbit_per_eV_per_atom": 0.41, "dimensions_of_bonding": 3, "is_polar": false, "nearest_neighbours_Å": {"Sc–Ir": 2.77, "Sc–Cu": 2.78}, "neighbours": {"Sc1": "6 Ir (2 at 2.77 and 4 at 2.79 Å), 2 Cu at 2.78 Å and 6 Sc (1 at 3.18, 1 at 3.20 and 4 at 3.23 Å)", "Sc2": "7 Ir (3 at 2.78 and 4 at 2.79 Å), 1 Cu at 2.78 Å and 6 Sc at 3.18 to 3.23 Å", "Ir1": "8 Sc at 2.79 Å, 2 Cu at 3.19 Å and 4 Ir at 3.23 Å", "Ir2": "8 Sc (2 at 2.78 and 6 at 2.79 Å) and 6 Ir (2 at 3.19, 2 at 3.22 and 2 at 3.23 Å)", "Ir3": "8 Sc (2 at 2.77, 4 at 2.78 and 2 at 2.79 Å), 4 Ir (2 at 3.19 and 2 at 3.25 Å) and 2 Cu at 3.21 Å", "Cu": "8 Sc at 2.78 Å and 6 Ir (2 at 3.19 and 4 at 3.21 Å)"}, "lowest_mixture_of_other_formulas": [{"formula": "ScIr", "space_group": "Pm-3m", "share_of_atoms": 0.667, "formation_energy_eV_per_atom": -1.122, "structure_is_from": "the Materials Project"}, {"formula": "Sc2IrCu", "space_group": "Fm-3m", "share_of_atoms": 0.333, "formation_energy_eV_per_atom": -0.741, "structure_is_from": "the Materials Project"}], "energy_above_that_mixture_meV_per_atom": 4}, "structure": {"cell": {"a": 4.559, "b": 13.689, "c": 6.387}, "sites": [["Sc", "4k", 0, 0, 0.2507], ["Sc", "8n", 0, 0.3332, 0.2512], ["Ir", "2b", 0.5, 0, 0], ["Ir", "4i", 0, 0.167, 0], ["Ir", "4j", 0, 0.1654, 0.5], ["Cu", "2c", 0.5, 0, 0.5]], "relaxed_in": "r²SCAN", "before_relaxation": {"source": "a calculated one from the Alexandria database", "space_group": "Cmmm", "cell": {"a": 4.616, "b": 13.843, "c": 6.363}, "sites": [["Sc", "4k", 0, 0, 0.2505], ["Sc", "8n", 0, 0.3329, 0.251], ["Ir", "2b", 0.5, 0, 0], ["Ir", "4i", 0, 0.1669, 0], ["Ir", "4j", 0, 0.1654, 0.5], ["Cu", "2c", 0.5, 0, 0.5]]}}, "notes_on_the_results": {"notes": ["Another structure of this formula, one built by analogy with a form of Ir₅CuBe₆, in space group Immm, lies 3 meV per atom below the crystal, which counts as a tie, and has nearly the same volume.", "The relaxed crystal is itself among the listed phases, one from Alexandria.", "No lower state came from starting with parallel or opposed spins."]}, "run_times": {"relaxation_and_ground_state": ["The learned potential PET-MAD, first guess at the structure, which DFT may not use (12 atoms): 15 s on 4 vCPUs (AMD EPYC).", "Our DFT code, r²SCAN single point, 8 runs (12 atoms): from 16 s (160 k-points, light settings) to 50 s (160 k-points, spin-polarised, light settings) on 4 vCPUs (Intel Xeon), summing to 5.0 min.", "Our DFT code, r²SCAN single point, 3 runs (24 atoms, 80 k-points, spin-polarised, light settings): 12 to 26 s each on 16 vCPUs, summing to 61 s.", "Our DFT code, r²SCAN relaxation, 2 runs (12 atoms): 16 s (192 k-points, 5 steps) and 20 s (432 k-points, 4 steps) on 16 vCPUs (Intel Xeon).", "Our DFT code, r²SCAN single point with band energies (12 atoms, 216 k-points, bands at 214 k-points): 20 s on 16 vCPUs (Intel Xeon).", "Our DFT code, r²SCAN single point with density of states (12 atoms, 135 k-points, 1,080-point k-mesh for the density of states): 15 s on 16 vCPUs (Intel Xeon).", "Our DFT code, r²SCAN+SOC single point with density of states (12 atoms, 135 k-points, 1,080-point k-mesh for the density of states): 81 s on 16 vCPUs (Intel Xeon).", "Together these used 78 vCPU-minutes."]}}